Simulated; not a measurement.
{"material": "amorphous Zr₇₉Hf₂₁ oxide", "nominal_atomic_percent": {"Hf": 7.0, "O": 66.67, "Zr": 26.33}, "how_its_cells_were_made": "The learned potential PET-MAD-S 1.6 cooled 6 melts of about 100 atoms (starting temperature 3700 to 4100 K) at 80 to 91 K/ps, with its pressure corrected to DFT's, to 45% of their starting temperature, and then to 300 K in a few ps. VASP, in r²SCAN+rVV10 without spin, then relaxed each glass's atoms and volume at 0 K. Springs kept the hot anions from pairing. So fast a quench leaves more disorder than a real glass has, and the composition may really crystallise or unmix.", "cell": "Number 5 of 6. One cell's values scatter about the glass's.", "atoms_in_the_cell": {"Hf": 7, "O": 66, "Zr": 26}, "structure": {"method": "A learned potential's quench, last relaxed in r²SCAN+rVV10 by our DFT code.", "cubic_cell_side_angstrom": 10.838, "positions_angstrom": {"Hf": [[1.27, 9.79, 10.72], [6.34, 0.51, 2.05], [7.42, 3.36, 7.66], [1.7, 7.79, 3.08], [9.03, 7.93, 6.13], [9.57, 0.74, 1.02], [5.58, 0.3, 7.12]], "O": [[5.88, 9.93, 0.54], [4.71, 4.27, 10.26], [9.07, 9.68, 5.11], [4.37, 4.98, 2.21], [6.83, 1.89, 6.28], [5.35, 9.32, 8.3], [1.84, 0.65, 5.5], [6.67, 4.52, 4.15], [8.64, 10.04, 10.58], [3.65, 4.06, 4.84], [10.59, 9.65, 1.26], [8.71, 6.16, 5.17], [2.77, 7.67, 1.39], [4.06, 9.73, 6.12], [0.0, 7.79, 4.7], [6.13, 9.52, 3.1], [0.68, 4.56, 5.71], [4.12, 6.96, 9.59], [5.96, 2.4, 8.79], [2.93, 4.25, 7.67], [3.76, 8.66, 3.72], [8.86, 3.0, 4.79], [7.88, 7.65, 9.88], [10.15, 6.62, 7.6], [1.57, 9.83, 3.4], [7.05, 7.88, 6.29], [7.23, 0.03, 8.44], [1.02, 2.0, 7.64], [10.37, 1.13, 4.6], [9.5, 9.03, 7.83], [9.04, 5.1, 2.74], [7.67, 5.39, 7.55], [3.83, 1.09, 7.93], [7.89, 3.93, 9.6], [2.69, 2.28, 2.76], [0.91, 9.5, 6.6], [9.51, 3.58, 7.57], [4.58, 6.69, 6.34], [2.66, 2.33, 10.1], [9.58, 1.56, 9.9], [0.6, 4.26, 3.09], [4.5, 1.28, 5.32], [6.08, 6.94, 4.07], [0.17, 6.76, 2.23], [2.1, 7.0, 7.27], [6.6, 1.92, 3.56], [8.49, 0.5, 2.8], [6.97, 4.27, 1.49], [9.56, 6.0, 0.04], [9.26, 1.08, 6.83], [3.09, 10.16, 0.57], [5.42, 7.15, 1.23], [0.89, 1.0, 0.55], [2.02, 4.92, 1.0], [0.37, 8.06, 10.11], [8.11, 7.57, 1.99], [2.15, 6.16, 4.13], [4.27, 0.21, 2.56], [2.46, 9.23, 8.72], [5.06, 1.81, 0.8], [0.08, 4.16, 9.93], [6.62, 10.36, 5.57], [7.59, 1.66, 0.86], [5.71, 4.1, 6.66], [0.56, 10.74, 9.03], [9.84, 2.82, 1.54]], "Zr": [[6.83, 6.12, 2.42], [0.61, 2.29, 9.62], [3.12, 1.33, 1.1], [6.45, 3.12, 10.78], [3.34, 10.77, 4.38], [4.48, 8.91, 1.74], [6.81, 9.26, 9.75], [9.33, 8.0, 0.54], [2.66, 4.28, 3.02], [3.81, 5.87, 0.48], [9.32, 5.31, 8.94], [10.56, 2.73, 6.04], [0.21, 10.14, 4.83], [5.44, 3.01, 4.94], [3.92, 7.91, 7.95], [2.07, 0.16, 7.48], [5.63, 8.7, 4.89], [3.98, 3.05, 8.75], [2.65, 5.42, 6.11], [8.26, 3.21, 2.81], [10.46, 5.77, 4.17], [6.6, 5.85, 5.82], [0.61, 8.13, 8.11], [10.76, 4.78, 1.19], [8.21, 0.79, 4.95], [9.23, 0.07, 8.52]]}}, "density": {"method": "The volume that VASP's r²SCAN+rVV10 gave after the learned potential's quench.", "known_error": "It was 4% from the measured density (root mean square) in 45 oxide glasses and dense films.", "g_per_cm3": 6.1}, "thermal_conductivity": {"method": "Calculated by the harmonic theory of Allen and Feldman, in r²SCAN+rVV10 without spin, by our plane-wave PAW DFT code. That relaxed the cell's atoms again at its volume, to 0.003 eV/Å, and found its force constants by perturbation theory, at 500 eV and Γ. They were interpolated to 4×4×4 wavevectors, with the long-ranged forces of the Born charges. A mode's diffusivity sums its couplings to the others by the heat flux, and we gave that sum's delta function a Gaussian's standard deviation of 1.1 meV, which is four spacings of the lower half of the modes. The modes have Bose–Einstein statistics, and the structure is frozen at every temperature. Anharmonicity, the long free paths of sound waves, any electrons' heat and a film's interfaces are left out.", "known_error": "It usually reads low, and it failed its check on films. For about 55 bulk oxide glasses at room temperature, it gave a median 0.8 of the measured value, and 0.65 to 1.1 for eight in ten. About a quarter of those were measured as diffusivities, which we multiplied by our own heat capacities. For 19 oxide and nitride films the median was 0.8 too, but that range was 0.5 to 1.6, and it predicted the changes between one laboratory's films no better than assuming none. In–Zn and In–Ga–Zn oxides read 0.45 to 0.75, and no oxide of Hf or Zr could be checked. Other temperatures are nearly unchecked, and the cold values can be much lower still, as Si₃N₄'s was at 100 K.", "at_300_k_w_per_m_k": 0.913, "along_x_y_and_z_at_300_k_w_per_m_k": [0.925, 0.963, 0.85], "by_temperature_w_per_m_k": {"100 K": 0.434, "150 K": 0.619, "200 K": 0.753, "250 K": 0.847, "300 K": 0.913, "400 K": 0.994, "500 K": 1.04, "600 K": 1.07}}, "dielectric_response": {"method": "Perturbation theory in r²SCAN+rVV10 by our DFT code, on a shifted 2×2×2 mesh, with the ions' part from the harmonic modes at Γ. One soft mode can dominate that part in a cell.", "known_error": "These weren't themselves checked against measurements. In 356 oxide cells both constants were a median 2% above those of a method in VASP, whose static constant erred by about 25% against measured oxides. That one was 1.6 to 1.8 times too high for five of nine films with much La or Zr, and only 0.4 to 0.6 of the four highest measured constants, those of Nb₂O₅, SrTa₂O₆, LaLuO₃ and a bismuth borate.", "electronic_dielectric_constant": 4.51, "static_dielectric_constant": 21.5, "mean_born_charges_e": {"Hf": 4.94, "O": -2.55, "Zr": 5.13}}, "run_times": ["r²SCAN+rVV10 relaxation, perturbation theory with a field and Allen–Feldman sums in our DFT code (99 atoms): 572 s on 16 vCPUs (AMD EPYC)."]}